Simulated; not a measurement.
{"formula": "BiZn2ScO6", "space_group": "R3", "property": "effective masses", "method": {"name": "r²SCAN without spin–orbit coupling or phonons, as the bare bands' conductivity masses, averaged over each edge's carriers at 300 K", "program": "The DFT code and BoltzTraP2 26.3.1", "known_error": "We have no test on bands as narrow as its holes', whose masses depend strongly on the functional, and whose real carriers often hop as small polarons, while in our tests the electrons' masses of 12 semiconductors were 8% off HSE06's."}, "notes": ["A carrier's mass is the harmonic mean over directions.", "The distance to the next band is the least at one k-point, among the states within 0.1 eV of the edge.", "Spin–orbit coupling on its heavy atoms can change the masses markedly.", "The remaining notes are on the crystal's structure and ground state.", "The gap of an oxide of Zn, Cd, In or tetravalent Sn in r²SCAN is often half the real one."], "structure": {"cell": {"a": 5.319, "c": 14.277}, "sites": [["Bi", "3a", 0, 0, 0], ["Zn", "3a", 0, 0, 0.2152], ["Zn", "3a", 0, 0, 0.7145], ["Sc", "3a", 0, 0, 0.497], ["O", "9b", 0.0047, 0.3064, 0.5977], ["O", "9b", 0.0034, 0.6976, 0.0974]], "relaxed_in": "r²SCAN", "starting_structure": "a calculated one from the Alexandria database"}, "values": {"electron_mass_mₑ": 0.39, "electron_masses_by_direction_mₑ": {"in the ab plane": 0.37, "along c": 0.42}, "electron_density_of_states_mass_mₑ": 0.37, "effective_density_of_conduction_states_at_300_K_per_cm3": 5.7e+18, "conduction_bottom_at": "Γ", "distance_to_the_next_conduction_band_eV": 3.51, "hole_mass_mₑ": 4.3, "hole_masses_by_direction_mₑ": {"in the ab plane": 3.9, "along c": 5.5}, "hole_density_of_states_mass_mₑ": 9.2, "effective_density_of_valence_states_at_300_K_per_cm3": 7e+20, "valence_top_at": "Γ", "distance_to_the_next_valence_band_eV": 0.0}, "ground_state": {"method": "r²SCAN", "program": "dft", "energy_above_hull_meV_per_atom": 32, "magnetic_order": "none"}, "notes_on_the_results": {"notes": ["Two bands meet at the valence top, to within 5 meV."]}, "run_times": {"this_property": ["r²SCAN single point with band energies, 2 runs (10 atoms, 98 k-points): 8 s (bands at 1 k-point) and 16 s (bands at 78 k-points) on 4 vCPUs (AMD EPYC).", "r²SCAN single point with band energies, 4 runs (10 atoms, 98 k-points): from 9 s (bands at 283 k-points) to 13 s (bands at 320 k-points) on 16 vCPUs (AMD EPYC), summing to 43 s.", "BoltzTraP2, band interpolation and Boltzmann transport (10 atoms, 5 bands, 603 irreducible k-points): 14 s on 4 vCPUs (AMD EPYC).", "Together these used 14 vCPU-minutes."]}}